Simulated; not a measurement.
{"formula": "V4WAl", "space_group": "Cmmm", "property": "Bader charges", "method": {"name": "r²SCAN, with Bader's analysis of the density", "program": "our DFT code", "known_error": "In our tests on over 100 crystals, our DFT code's and VASP's mean charges of an element differed by 0.01 e in the median, and by about 0.3 e at most, in perchlorates, where our DFT code's match a calculation with all the electrons."}, "notes": ["Sites are numbered by element in the order of the structure's list, and are given only where an element's atoms differ by 0.05 e or more.", "A Bader charge is not an oxidation state: in a salt it's usually smaller, and in an alloy it also counts how the atoms share the space.", "Our own script averages the atoms' charges, and gives any maximum of the density on a bond between two like atoms of a non-metal or metalloid to those atoms.", "Electrons between the atoms, as in an electride, count as an atom's unless the density has a maximum there.", "The values leave out spin–orbit coupling."], "caution": "The crystal's structure or ground state is in some doubt; see the notes after the results.", "structure": {"cell": {"a": 4.294, "b": 9.068, "c": 4.335}, "sites": [["V", "4i", 0, 0.3291, 0], ["V", "4j", 0, 0.1754, 0.5], ["W", "2a", 0, 0, 0], ["Al", "2c", 0.5, 0, 0.5]], "relaxed_in": "r²SCAN", "starting_structure": "a calculated one from the Alexandria database"}, "values": {"mean_charges_e": {"V": 0.31, "W": -1.43, "Al": 0.19}, "charges_of_unlike_sites_e": {"V1": 0.4, "V2": 0.22}, "mean_basin_volumes_Å3": {"V": 12.4, "W": 22.2, "Al": 12.8}}, "ground_state": {"method": "r²SCAN", "program": "our DFT code", "energy_above_hull_meV_per_atom": 93, "magnetic_order": "antiferromagnetic", "kind_of_order_is_decided_in_this_method": false}, "notes_on_the_results": {"notes": ["The remaining notes are on the crystal's structure and ground state.", "The magnetic order is undecided, since the lowest states are too close to rank with confidence. DFT often gives a metal weak moments that the real one lacks, so this one's may not be real.", "In its magnetic order, a distortion strains the crystal by up to 0.3% and shifts atoms by up to 0.02 Å, which is averaged out in the structure that is given."]}, "run_times": {"this_property": ["Our DFT code, r²SCAN single point with Bader charges (12 atoms, 576 k-points, spin-polarised): 59 s on 16 vCPUs (AMD EPYC)."]}}